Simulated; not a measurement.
{"formula": "YF3", "space_group": "Pnma", "property": "relaxed structure and ground state", "method": {"name": "r²SCAN", "program": "dft", "in_general": "The crystal is relaxed with density functional theory in a plane-wave PAW code, using r²SCAN, a meta-GGA functional, with spin. DFT starts from a learned potential's guess (PET-MAD or PET-OMat) where that lies near the starting structure, and from the starting structure too where the guess goes far. A few collinear magnetic orders are tried wherever a moment survives, and the relaxation keeps the starting symmetry unless such an order lowers it. All this is at 0 K, for perfectly ordered crystals, without zero-point energy, spin–orbit coupling, a Hubbard U or long-range dispersion forces."}, "values": {"volume_Å3_per_atom": 11.97, "density_g_per_cm3": 5.06, "formation_energy_eV_per_atom": -4.486, "cohesive_energy_eV_per_atom": 6.18, "band_gap_eV": 8.67, "least_direct_gap_eV": 8.67, "magnetic_order": "none"}, "structure": {"cell": {"a": 6.378, "b": 6.862, "c": 4.375}, "sites": [["Y", "4c", 0.1311, 0.25, 0.0621], ["F", "4c", 0.4775, 0.25, 0.912], ["F", "8d", 0.1653, 0.5632, 0.8798]], "relaxed_in": "r²SCAN", "starting_structure": "a measured one from the Crystallography Open Database", "before_relaxation": {"space_group": "Pnma", "cell": {"a": 6.353, "b": 6.85, "c": 4.393}, "sites": [["Y", "4c", 0.134, 0.25, 0.059], ["F", "4c", 0.472, 0.25, 0.899], ["F", "8d", 0.165, 0.56, 0.863]]}}, "measured": ["Measured at an unlisted temperature: a = 6.353 Å, b = 6.850 Å and c = 4.393 Å (Zalkin and Templeton, Journal of the American Chemical Society 75, 2453, 1953; COD 4124705). The relaxed volume is 0.2% larger. In the measured cell, the relaxed fractional coordinates put every atom within 0.08 Å of its measured place."], "notes_on_the_results": {"notes": ["Relaxed YF₃: space group Pnma, 16 atoms in the primitive cell, 11.97 Å³ per atom, 5.06 g/cm³", "Neighbours: Y has 9 F (3 at 2.29, 5 at 2.30 and 1 at 2.50 Å). F1 has 3 Y (1 at 2.29, 1 at 2.30 and 1 at 2.50 Å). F2 has 3 Y (1 at 2.29 and 2 at 2.30 Å). The shortest Y–Y distance is 3.59 Å.", "Formation energy: −4.486 eV per atom, from hcp Y (space group P6_3/mmc, ferromagnetic in r²SCAN, unlike the real metal; the moments lower it by about 40 meV per atom) and F₂ molecules.", "Cohesive energy: 6.18 eV per atom, from free atoms. The elements' own are Y 4.12, F 0.88. The calculated values leave out spin–orbit coupling, which lowers the cohesive energy of this crystal by 0.01 eV per atom, to 6.17. That estimate has only the changes in the elements' own cohesive energies.", "Magnetism: no moments survive from a start with parallel spins.", "Band gap (r²SCAN): 8.67 eV, direct, at a point near k = (0, 0, 0.48). Here k is in the reciprocal axes of the conventional cell."]}, "run_times": {"this_calculation": ["r²SCAN single point, 2 runs (16 atoms): 6 s (48 k-points, spin-polarised) and 17 s (192 k-points) on 4 vCPUs.", "r²SCAN relaxation (16 atoms, 48 k-points, 5 steps): 7 s on 4 vCPUs (AMD EPYC).", "r²SCAN single point with band energies (16 atoms, 48 k-points, bands at 87 k-points): 6 s on 16 vCPUs (AMD EPYC).", "r²SCAN single point with band energies, 2 runs (16 atoms, 48 k-points): 6 s (bands at 22 k-points) and 7 s (bands at 10 k-points) on 4 vCPUs.", "Together these used 4.5 vCPU-minutes."]}}